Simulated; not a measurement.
{"material": "amorphous Ge₄₈Se₂₇Te₂₅", "family": "infrared chalcogenide glasses", "design": {"base": "Ge", "second": "Se", "second_percent": 27, "third": "Te", "third_percent": 25, "fourth": null, "fourth_percent": 0}, "nominal_atomic_percent": {"Ge": 48.0, "Se": 27.0, "Te": 25.0}, "method": "One cell of this glass, which learned potentials quenched from the melt and DFT then relaxed. One cell's values scatter about the glass's. The melts were cooled under a load, which was chosen to bring six trial glasses near their measured densities. So fast a quench leaves more disorder than a real glass has, and the composition may really crystallise or unmix. VASP then calculated the cells in r²SCAN+rVV10 at one k-point, without spin. A cell counts as relaxed if no force is over 0.15 eV/Å. A learned potential proposes how the ions follow a strain or a field, and directions in which it slides are pinned. That can leave one cell's modulus a fifth too high. The moduli are Voigt's averages, an upper bound. Neighbours are counted within 0.4 Å of the sum of their covalent radii but not across four-membered rings, and their means are over the atoms. The mean bond length averages each kind of bond's median. The formation energy is from the elements' crystals and molecules, whose runs had their own cutoff and k-meshes, with no correction. The electrons' responses are plain r²SCAN's. The spectrum is of independent electrons on a finer mesh, with the empty bands raised by HSE06's shift. Tauc's line is fitted where α is 100,000 to 400,000 per cm. The index is at 1550 nm, from that spectrum alone. The index leaves out the defects' absorption, below the Tauc gap or under 0.25 eV in r²SCAN. A nearly gapless cell's index can be a fifth from the others'.", "check_against_measurements": {"summary": "Against measurements on chalcogenide films and glasses, this method's mean error, and its root-mean-square error in a change, were: density 3% low and 4% (32 cases, and 1 with no value); Young's modulus 14% low and 20% (32 cases); index 7% high and 11% (18 cases); dielectric constant κ 4% high and 24% (8 cases, and 2 with no value); Tauc gap 22% low and 29% (27 cases). Over amorphous materials of all sorts, they were 1% high and 2% for 50 bond lengths, and 1% high and 13% for 53 coordination numbers. Between like materials the Tauc gap did no better than predicting no change. There were too few cases to judge dielectric constant κ. No formation energy or thermal conductivity was compared.", "properties": {"density": {"bar": "met", "least_change_taken_as_resolved": "10%"}, "Young's modulus": {"bar": "missed, with an error in a change of 20%, against a bar of 13% and 44% for predicting no change", "least_change_taken_as_resolved": "22%"}, "refractive index": {"bar": "missed, with an error in a change of 11%, against a bar of 3.5% and 22% for predicting no change", "least_change_taken_as_resolved": "13%"}, "mean bond length": {"bar": "missed, with an error in a change of 2.7% among films, against a bar of 2% and 22% for predicting no change", "least_change_taken_as_resolved": "4%"}, "mean coordination number": {"bar": "missed, with an error in a change of 13% (15% among films), against a bar of 10% and 69% for predicting no change", "least_change_taken_as_resolved": "17%"}}, "failed": {"Tauc gap, between like materials": "an error in a change of 29%, against a bar of 9% and 24% for predicting no change"}}, "atoms_in_the_cell": {"Ge": 48, "Se": 27, "Te": 25}, "density_g_per_cm3": 5.079, "youngs_modulus_gpa": 25.576, "mean_coordination": 3.0, "mean_bond_length_angstrom": 2.62, "formation_energy_ev_per_atom": -0.037, "static_dielectric_constant": 24.968, "refractive_index": 4.163, "tauc_gap_ev": 0.622, "bulk_modulus_gpa": 19.569, "shear_modulus_gpa": 9.974, "electronic_dielectric_constant": 13.449, "hse06_gap_between_levels_at_gamma_ev": 0.889, "failures": [], "structure_from_the_learned_potential": {"cubic_cell_side_angstrom": 14.171, "positions_angstrom": {"Ge": [[11.833, 2.595, 11.262], [8.647, 8.232, 8.077], [12.639, 2.521, 1.423], [4.422, 4.563, 9.77], [1.24, 11.944, 10.546], [3.03, 0.815, 10.829], [3.556, 4.401, 4.267], [1.839, 7.008, 10.557], [9.417, 8.972, 0.326], [1.052, 13.832, 7.13], [7.784, 6.98, 2.469], [8.051, 11.488, 10.881], [6.729, 11.743, 7.09], [12.65, 5.664, 13.336], [4.051, 3.852, 13.881], [3.836, 9.279, 9.103], [0.878, 2.381, 8.499], [10.772, 0.068, 5.145], [9.506, 0.998, 2.375], [3.813, 13.072, 4.927], [4.171, 7.75, 2.228], [12.53, 9.741, 7.949], [11.655, 13.714, 9.149], [1.099, 10.816, 5.255], [8.224, 0.033, 5.382], [9.418, 3.967, 14.031], [13.28, 9.332, 12.604], [5.114, 12.816, 13.466], [8.179, 0.482, 12.81], [1.629, 4.203, 0.54], [11.037, 2.729, 7.449], [10.166, 10.395, 4.708], [10.034, 11.632, 12.481], [1.223, 12.427, 13.165], [0.618, 7.402, 2.461], [6.912, 2.131, 4.764], [1.979, 10.876, 0.867], [5.494, 10.701, 1.037], [8.357, 10.634, 8.577], [11.286, 7.012, 6.069], [3.636, 5.47, 7.592], [5.716, 8.063, 10.273], [12.114, 13.15, 12.067], [5.867, 2.306, 0.994], [6.793, 3.782, 6.696], [9.144, 6.09, 5.051], [4.308, 11.379, 7.673], [13.513, 5.432, 3.354]], "Se": [[10.63, 4.709, 11.977], [13.91, 3.396, 13.369], [7.376, 14.009, 7.622], [7.9, 7.198, 0.009], [1.211, 6.578, 0.295], [13.055, 11.108, 10.811], [11.061, 2.133, 4.003], [3.652, 10.492, 5.567], [5.478, 5.727, 6.055], [6.683, 14.126, 0.753], [0.547, 11.404, 7.645], [3.583, 13.686, 7.582], [11.682, 4.84, 1.931], [2.429, 9.424, 11.032], [6.072, 8.885, 3.088], [7.379, 6.68, 9.315], [2.298, 3.849, 6.595], [2.511, 7.545, 3.927], [10.573, 1.658, 0.155], [8.927, 4.725, 7.178], [12.42, 9.084, 5.456], [3.657, 11.923, 2.248], [12.442, 0.453, 6.918], [13.326, 12.949, 0.056], [8.044, 8.216, 5.812], [10.883, 7.457, 8.455], [10.687, 9.172, 12.398]], "Te": [[5.074, 5.367, 1.744], [12.885, 3.982, 9.099], [6.625, 9.687, 12.058], [3.617, 8.953, 14.138], [0.331, 0.446, 10.574], [13.248, 5.279, 5.933], [6.319, 13.534, 11.021], [4.508, 1.754, 3.862], [2.184, 7.667, 7.73], [10.511, 11.638, 7.548], [8.698, 11.474, 0.569], [7.299, 11.926, 4.475], [2.925, 0.336, 13.568], [7.923, 3.286, 2.601], [1.167, 13.469, 4.419], [2.27, 3.464, 10.745], [1.105, 3.475, 3.037], [11.561, 12.442, 3.504], [10.385, 8.37, 2.646], [13.986, 9.852, 2.004], [7.228, 2.989, 12.689], [4.932, 6.091, 11.843], [9.801, 1.482, 9.685], [5.98, 2.683, 8.935], [13.356, 7.199, 10.924]]}}, "structure_relaxed_by_dft": {"cubic_cell_side_angstrom": 14.227, "positions_angstrom": {"Ge": [[11.954, 2.59, 11.312], [8.652, 8.246, 8.103], [12.703, 2.631, 1.458], [4.51, 4.454, 9.759], [1.311, 11.869, 10.558], [2.993, 0.51, 10.709], [3.503, 4.478, 4.321], [1.89, 7.011, 10.784], [9.463, 9.007, 0.299], [1.055, 14.083, 7.006], [7.802, 7.046, 2.51], [8.014, 11.355, 10.9], [6.55, 11.951, 7.265], [12.623, 5.768, 13.342], [4.089, 3.943, 13.944], [3.949, 9.247, 8.905], [0.904, 2.232, 8.562], [10.8, 0.093, 5.109], [9.542, 1.045, 2.306], [3.864, 13.334, 4.911], [4.134, 7.798, 2.278], [12.616, 9.716, 7.977], [11.87, 13.75, 9.181], [1.209, 10.983, 5.323], [8.255, 0.054, 5.443], [9.505, 3.991, 14.012], [13.259, 9.263, 12.69], [5.103, 12.798, 13.508], [8.223, 0.375, 13.059], [1.626, 4.355, 0.525], [11.152, 2.716, 7.556], [10.251, 10.41, 4.819], [10.062, 11.529, 12.388], [1.186, 12.362, 13.214], [0.542, 7.498, 2.54], [6.863, 2.146, 4.735], [1.939, 10.944, 0.945], [5.493, 10.725, 1.092], [8.277, 10.658, 8.536], [11.395, 7.041, 6.112], [3.606, 5.335, 7.626], [5.714, 7.961, 10.27], [12.121, 13.042, 12.0], [5.821, 2.271, 0.998], [6.802, 3.837, 6.635], [9.305, 6.117, 4.979], [4.058, 11.884, 8.04], [13.51, 5.513, 3.443]], "Se": [[10.698, 4.722, 11.93], [13.942, 3.538, 13.438], [7.616, 14.098, 7.74], [7.985, 7.201, 0.032], [1.189, 6.728, 0.358], [13.151, 11.021, 10.857], [11.063, 2.172, 3.95], [3.687, 10.805, 5.838], [5.449, 5.805, 6.131], [6.588, 14.132, 0.848], [0.535, 11.701, 7.683], [3.602, 0.055, 7.33], [11.676, 4.907, 2.027], [2.521, 9.48, 10.947], [6.028, 8.957, 3.111], [7.578, 6.677, 9.503], [2.325, 3.686, 6.525], [2.476, 7.659, 3.983], [10.713, 1.73, 0.133], [9.001, 4.652, 7.013], [12.548, 9.092, 5.45], [3.648, 11.931, 2.304], [12.482, 0.53, 6.851], [13.304, 12.989, 14.181], [8.06, 8.137, 5.824], [10.949, 7.567, 8.481], [10.672, 9.068, 12.36]], "Te": [[5.13, 5.446, 1.739], [13.055, 3.942, 9.132], [6.491, 9.675, 12.115], [3.563, 9.011, 0.011], [0.25, 0.471, 10.64], [13.383, 5.309, 6.051], [6.489, 13.572, 11.142], [4.45, 1.849, 3.738], [2.063, 7.423, 7.988], [10.579, 11.606, 7.671], [8.857, 11.532, 0.495], [7.263, 11.994, 4.654], [2.923, 0.256, 13.511], [7.874, 3.281, 2.54], [1.183, 13.629, 4.308], [2.447, 3.237, 10.782], [1.065, 3.584, 3.04], [11.539, 12.451, 3.507], [10.37, 8.456, 2.663], [13.963, 9.936, 2.066], [7.268, 2.892, 12.767], [5.055, 5.931, 11.868], [9.966, 1.425, 9.78], [6.173, 2.694, 8.912], [13.419, 7.163, 10.95]]}}, "run_times": ["melt and quench on a learned NEP in LAMMPS, and an anneal on PET-MAD-S 1.6, 6 runs (100 atoms): 1,049 to 1,143 s each on 4 vCPUs (AMD EPYC).", "r²SCAN+rVV10 relaxation in VASP, 6 runs (100 atoms): 428 to 808 s each on 16 vCPUs (AMD EPYC, Intel Xeon).", "r²SCAN response to a field in VASP, 4 runs (100 atoms): 1,419 to 2,614 s each on 16 vCPUs (AMD EPYC, Intel Xeon).", "r²SCAN+rVV10 force constants in VASP, 4 runs (100 atoms): 515 to 632 s each on 16 vCPUs (AMD EPYC, Intel Xeon).", "r²SCAN+rVV10 elastic constants in VASP, 6 runs (100 atoms): 758 to 1,431 s each on 16 vCPUs (AMD EPYC, Intel Xeon).", "HSE06 levels in VASP, 4 runs (100 atoms): 149 to 218 s each on 16 vCPUs (AMD EPYC, Intel Xeon).", "r²SCAN optical spectrum in VASP, 4 runs (100 atoms): 401 to 683 s each on 16 vCPUs (AMD EPYC, Intel Xeon)."]}